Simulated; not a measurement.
{"formula": "Be2C", "space_group": "Fm-3m", "property": "relaxed structure and ground state", "method": {"name": "RPBE", "program": "dft", "in_general": "The crystal is relaxed with density functional theory in a plane-wave PAW code, using RPBE, a GGA functional, with spin. DFT starts from a learned potential's guess (PET-MAD or PET-OMat) where that lies near the starting structure, and from the starting structure too where the guess goes far. A few collinear magnetic orders are tried wherever a moment survives, and the relaxation keeps the starting symmetry unless such an order lowers it. All this is at 0 K, for perfectly ordered crystals, without zero-point energy, spin–orbit coupling, a Hubbard U or long-range dispersion forces."}, "structure": {"cell": {"a": 4.359}, "sites": [["Be", "8c", 0.25, 0.25, 0.25], ["C", "4a", 0, 0, 0]], "relaxed_in": "RPBE", "starting_structure": "a measured one from the Crystallography Open Database", "before_relaxation": {"space_group": "Fm-3m", "cell": {"a": 4.33}, "sites": [["Be", "8c", 0.25, 0.25, 0.25], ["C", "4a", 0, 0, 0]]}}, "values": {"volume_Å3_per_atom": 6.9, "density_g_per_cm3": 2.41, "formation_energy_eV_per_atom": -0.201, "band_gap_eV": 1.15, "least_direct_gap_eV": 4.16, "magnetic_order": "none"}, "measured": ["Measured at an unlisted temperature: a = 4.330 Å (Wyckoff, Crystal Structures, volume 1, 1963; COD 9009053). The relaxed volume is 2.0% larger."], "notes_on_the_results": {"notes": ["Relaxed Be₂C: space group Fm-3m, 3 atoms in the primitive cell, 6.90 Å³ per atom, 2.41 g/cm³", "Neighbours: Be has 4 C at 1.89 Å [BeC₄ tetrahedron]. C has 8 Be at 1.89 Å [CBe₈ cube]. The shortest Be–Be distance is 2.18 Å.", "Formation energy: −0.201 eV per atom, from hcp Be (space group P6_3/mmc) and graphite (space group P6_3/mmc).", "Magnetism: no moments survive from a start with parallel spins.", "Band gap (RPBE): 1.15 eV, indirect, from Γ to X. The least direct gap is 4.16 eV, at Γ."]}, "run_times": {"this_calculation": ["RPBE single point, 2 runs (3 atoms): 1 s (432 k-points, spin-polarised) and 1 s (12×12×12 k-mesh) on 4 vCPUs.", "RPBE relaxation (3 atoms, 432 k-points, 5 steps): 1 s on 4 vCPUs (AMD EPYC).", "RPBE single point with band energies, 3 runs (3 atoms, 432 k-points): from 1 s (bands at 96 k-points) to 1 s (bands at 6 k-points) on 4 vCPUs (AMD EPYC), summing to 3 s.", "Together these used 24 vCPU-seconds."]}}